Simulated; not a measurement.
{"formula": "AlCr3VS8", "space_group": "R3m", "property": "relaxed structure and formation energy", "method": {"name": "r²SCAN", "program": "dft", "known_error": "On compounds other than oxides and halides in our tests, it missed measured formation enthalpies by 0.06 eV per atom and volumes by 1.6% on average. Its competing phases and elements may have used any of our builds. Put on one zero, their energies agreed within 0.13 meV per atom in nine of ten, but about one magnetic run in fifty ended in another state."}, "notes": ["A learned potential took the relaxation's first steps, and DFT finished it. No distortion of lower symmetry was looked for, except any that an order of spins or orbitals brings, so the crystal may be unstable against one.", "The hull is built from a list of measured and predicted phases of these elements, in the same method. Most of those were relaxed by a learned potential and then loosely by DFT, which in a few left the potential's cell as it was.", "In our tests the cohesive energies of 22 transition metals missed by 0.4 eV per atom on average, and a compound carries its elements' errors in proportion.", "A label such as S1 counts that element's sites, in the structure's order.", "The formation energy is relative to fcc Al, antiferromagnetic bcc Cr, bcc V and orthorhombic S₈.", "Our list of phases has no other structure of this formula, so none was compared.", "Its gap is called direct or indirect in the zone of the magnetic cell, which is twice as large as the crystal's primitive cell and folds its bands.", "r²SCAN can choose the wrong magnetic order, or give one to a crystal that really has none."], "caution": "Some of these results are doubtful; see the notes after them.", "structure": {"cell": {"a": 6.978, "c": 16.875}, "sites": [["Al", "3a", 0, 0, 0], ["Cr", "9b", 0.1568, 0.8432, 0.4587], ["V", "3a", 0, 0, 0.6041], ["S", "3a", 0, 0, 0.3776], ["S", "3a", 0, 0, 0.8659], ["S", "9b", 0.1547, 0.8453, 0.7087], ["S", "9b", 0.1701, 0.8299, 0.2054]], "relaxed_in": "r²SCAN", "before_relaxation": {"source": "a calculated one, made by putting other elements into a structure from the Materials Project or the Crystallography Open Database and relaxing it with the learned potential PET-OMat", "space_group": "R3m", "cell": {"a": 6.973, "c": 16.747}, "sites": [["Al", "3a", 0, 0, 0], ["Cr", "9b", 0.1572, 0.8428, 0.4578], ["V", "3a", 0, 0, 0.5949], ["S", "3a", 0, 0, 0.3766], ["S", "3a", 0, 0, 0.8643], ["S", "9b", 0.1511, 0.8489, 0.7057], ["S", "9b", 0.167, 0.833, 0.2007]]}}, "values": {"formation_energy_eV_per_atom": -1.086, "energy_above_hull_meV_per_atom": 6, "cohesive_energy_eV_per_atom": 4.34, "band_gap_eV": 0.51, "gap_is_direct": true, "least_direct_gap_eV": 0.51, "density_g_per_cm3": 3.43, "volume_Å3_per_atom": 18.24, "magnetic_order": "antiferromagnetic", "kind_of_order_is_decided_in_this_method": true, "net_moment_μB_per_formula_unit": 0.0, "dimensions_of_bonding": 3, "is_polar": true, "nearest_neighbours_Å": {"Al–S": 2.26, "V–S": 2.26, "Cr–S": 2.34}, "neighbours": {"Al": "4 S (1 at 2.26 and 3 at 2.27 Å) [AlS₄ tetrahedron]", "Cr": "6 S at 2.34 to 2.47 Å and 1 V at 3.10 Å [CrS₆ octahedron, angles 82 to 93°]", "V": "6 S (3 at 2.26 and 3 at 2.57 Å) and 3 Cr at 3.10 Å [VS₆ octahedron, uneven bonds, angles 78 to 98°]", "S1": "3 Cr at 2.34 Å", "S2": "1 Al at 2.26 Å and 3 Cr at 2.47 Å", "S3": "1 Al at 2.27 Å, 2 Cr at 2.46 Å and 1 V at 2.57 Å", "S4": "1 V at 2.26 Å and 2 Cr at 2.36 Å"}, "shortest_distances_of_other_pairs_Å": {"Cr–Cr": 3.28}, "lowest_mixture_of_other_formulas": [{"formula": "Cr2S3", "space_group": "R-3", "share_of_atoms": 0.385, "formation_energy_eV_per_atom": -1.044, "structure_is_from": "the Materials Project"}, {"formula": "AlCrS3", "space_group": "Pnma", "share_of_atoms": 0.385, "formation_energy_eV_per_atom": -1.166, "structure_is_by_analogy": true}, {"formula": "V5S8", "space_group": "C2/m", "share_of_atoms": 0.167, "formation_energy_eV_per_atom": -1.2, "structure_is_from": "the Materials Project"}, {"formula": "VS4", "space_group": "C2/c", "share_of_atoms": 0.064, "formation_energy_eV_per_atom": -0.657, "structure_is_from": "the Materials Project"}], "energy_above_that_mixture_meV_per_atom": 6}, "notes_on_the_results": {"notes": ["Through its 4 S, Al shares corners with 9 Cr and 3 V. Through its 6 S, Cr shares edges with 4 Cr and 2 V, and corners with 3 Al. Through its 6 S, V shares edges with 6 Cr, and corners with 3 Al.", "In its magnetic order, a distortion strains the crystal by up to 0.5% and shifts atoms by up to 0.03 Å, which is averaged out in the structure that is given. Before that averaging, V has 6 S at 2.25 to 2.58 Å.", "Without a U, the gap in r²SCAN of a compound with moments on an open d shell can be several times too narrow."]}, "run_times": {"relaxation_and_ground_state": ["r²SCAN single point, 3 runs (13 atoms): from 16 s (50 k-points, spin-polarised) to 38 s (196 k-points, spin-polarised) on 4 vCPUs (AMD EPYC), summing to 70 s.", "r²SCAN single point, 13 runs (spin-polarised): from 15 s (13 atoms, 6×6×6 k-mesh, light settings) to 60 s (26 atoms, 108 k-points) on 16 vCPUs (AMD EPYC), summing to 6.8 min.", "r²SCAN relaxation, 3 runs (spin-polarised): from 1.8 min (13 atoms, 6×6×6 k-mesh, 7 steps) to 14 min (26 atoms, 48 k-points, 7 steps) on 16 vCPUs (AMD EPYC), summing to 21 min.", "r²SCAN single point, 5 runs (spin-polarised): from 17 s (26 atoms, 108 k-points, light settings) to 4.8 min (26 atoms, 96 k-points) on 16 vCPUs (AMD EPYC), summing to 8.2 min.", "r²SCAN relaxation, 5 runs (spin-polarised): from 18 s (13 atoms, 80 k-points, 6 steps) to 78 s (26 atoms, 50 k-points, 6 steps) on 16 vCPUs (AMD EPYC), summing to 3.5 min.", "r²SCAN single point with band energies, 2 runs (26 atoms, 108 k-points, spin-polarised): 57 s (bands at 5 k-points) and 1.8 min (bands at 78 k-points) on 16 vCPUs (AMD EPYC).", "Together these used 11 vCPU-hours."]}}